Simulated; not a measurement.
{"formula": "Ba2GaSbO", "space_group": "P2_1/m", "property": "lattice thermal conductivity", "of": {"temperature_K": 600}, "method": {"name": "the phonons' Boltzmann equation with three-phonon, four-phonon and isotope scattering, and wave-like tunnelling between branches, on forces from r²SCAN+rVV10", "program": "The DFT code, phono3py 4.13 and FourPhonon 1.3, with our own scripts for the force constants", "known_error": "In our test of r²SCAN near 300 K on 44 crystals that are bonded in three dimensions, it lay typically 13% above single crystals' measured values and 50% above polycrystals', and one in ten was off by a factor of 2."}, "notes": ["The crystal is taken as perfectly ordered, and any mixing of its elements on one kind of site, as in a solid solution, would usually lower the conductivity, and greatly if their masses differ widely.", "The conductivity is a mean over directions, for the perfect lattice as it is at 0 K, whether or not that survives to this temperature.", "The force constants were fitted to the forces in 142 randomly displaced supercells, with Born charges found by perturbation theory with r²SCAN.", "The strongest bonds set the cubic forces' share, which says little of a loosely held atom.", "The carriers' medians are weighted by the heat that each mode carries, and that of the free path needn't be the product of the other two. These medians follow whichever modes still carry the heat, so more scattering can raise them.", "Branches are counted from the lowest at each wavevector.", "The phonons' mesh has 945 wavevectors, and a listed mode's share of the heat is that of all its equivalent wavevectors together. The modes nearest Γ also stand for the longer waves that the mesh misses, so their shares, and those of the lowest frequencies, depend on the mesh.", "Tunnelling between branches is in the conductivity, and is left out of the shares of the heat and of the medians.", "An element's sites are numbered in the order in which the structure lists them.", "Wavevectors q are in the reciprocal axes of the conventional cell.", "The values leave out spin–orbit coupling."], "caution": "The crystal's structure or ground state is in some doubt; see the notes after the results.", "values": {"conductivity_W_per_m_K": 1.2, "conductivity_by_axis_W_per_m_K": {"a": 1.1, "b": 1.6, "c": 0.96}, "principal_conductivities_W_per_m_K": [0.91, 1.2, 1.6], "isotopically_pure_conductivity_W_per_m_K": 1.2, "conductivity_in_100_nm_grains_W_per_m_K": 1.0, "conductivity_by_axis_within_one_100_nm_grain_W_per_m_K": {"a": 0.86, "b": 1.3, "c": 0.78}, "frequency_below_which_heat_is_carried_in_100_nm_grains_cm-1": {"50%": 43, "90%": 97}, "percent_of_heat_by_the_lowest_three_branches_in_100_nm_grains": 61, "lattice_thermal_diffusivity_mm2_per_s": 0.89, "isochoric_heat_capacity_MJ_per_m3_K": 1.37, "heat_carriers": {"median_free_path_nm": 14, "median_speed_km_per_s": 1.8, "median_lifetime_ps": 6.6, "percent_of_heat_capacity_that_carries_half_the_heat": 1.4}, "frequency_below_which_heat_is_carried_cm-1": {"50%": 37, "90%": 91}, "percent_of_heat_by_frequency_cm-1": {"0 to 20": 24, "20 to 40": 30, "40 to 60": 22, "60 to 80": 10, "80 to 100": 7, "100 to 120": 2, "over 120": 4}, "percent_of_heat_by_branch": {"1": 26, "2": 23, "3": 20, "4": 6, "5": 3, "6": 3, "7 to 30": 20}, "modes_that_carry_the_most_heat": [{"branch": 3, "at": "q = (0, 1/15, 0)", "equivalent_wavevectors": 2, "frequency_cm-1": 18, "speed_km_per_s": 3.6, "lifetime_ps": 36, "percent_of_heat": 2.2}, {"branch": 1, "at": "q = (0, 1/15, 0)", "equivalent_wavevectors": 2, "frequency_cm-1": 9, "speed_km_per_s": 2.0, "lifetime_ps": 120, "percent_of_heat": 2.1}, {"branch": 3, "at": "q = (1/9, 0, 0)", "equivalent_wavevectors": 2, "frequency_cm-1": 19, "speed_km_per_s": 3.4, "lifetime_ps": 29, "percent_of_heat": 1.8}, {"branch": 2, "at": "q = (0, 1/15, 1/7)", "equivalent_wavevectors": 4, "frequency_cm-1": 13, "speed_km_per_s": 1.9, "lifetime_ps": 58, "percent_of_heat": 1.6}, {"branch": 3, "at": "q = (1/9, 1/15, 0)", "equivalent_wavevectors": 4, "frequency_cm-1": 27, "speed_km_per_s": 3.6, "lifetime_ps": 15, "percent_of_heat": 1.6}, {"branch": 3, "at": "q = (0, 0, 1/7)", "equivalent_wavevectors": 2, "frequency_cm-1": 17, "speed_km_per_s": 3.5, "lifetime_ps": 28, "percent_of_heat": 1.6}, {"branch": 1, "at": "q = (1/9, 1/15, 0)", "equivalent_wavevectors": 4, "frequency_cm-1": 14, "speed_km_per_s": 2.2, "lifetime_ps": 30, "percent_of_heat": 1.3}, {"branch": 3, "at": "q = (1/9, 1/15, −1/7)", "equivalent_wavevectors": 4, "frequency_cm-1": 27, "speed_km_per_s": 3.4, "lifetime_ps": 13, "percent_of_heat": 1.3}], "heat_capacity_weighted_anharmonic_linewidth_percent_of_frequency": 3.9, "that_linewidth_without_four_phonon_scattering_percent": 2.5, "cubic_forces_at_classical_thermal_displacements_percent_of_harmonic": 30, "four_phonon_percent_of_heat_carrying_phonons_scattering": 12, "tunnelling_percent_of_conductivity": 10}, "structure": {"cell": {"a": 6.807, "b": 4.539, "c": 9.98, "beta": 104.46}, "sites": [["Ba", "2e", 0.1864, 0.25, 0.4088], ["Ba", "2e", 0.7045, 0.25, 0.9135], ["Ga", "2e", 0.649, 0.25, 0.3235], ["Sb", "2e", 0.1736, 0.25, 0.7881], ["O", "2e", 0.3729, 0.25, 0.2205]], "relaxed_in": "r²SCAN+rVV10", "starting_structure": "a calculated one from the Alexandria database"}, "ground_state": {"method": "r²SCAN+rVV10", "program": "dft", "energy_above_hull_meV_per_atom": 60, "magnetic_order": "none"}, "notes_on_the_results": {"notes": ["The direction of the lowest principal value lies 26° from c.", "The conductivity would be 52% higher without four-phonon scattering, and 1% lower in the relaxation-time approximation. The rise without four-phonon scattering is more than those collisions' share suggests, partly since it rests on modes with little other scattering, which are sampled coarsely.", "Our own correction for the longest sound waves, which phono3py's mesh samples poorly, gives 10% of the conductivity.", "The grains' walls are taken to scatter every phonon. The conductivity in grains includes 0.12 W/(m K) of tunnelling, which was calculated again with the walls' scattering added to the modes' widths. The values by axis within one grain include tunnelling.", "Tunnelling isn't calculated again for the mean values without four-phonon scattering and with one isotope of each element, but is held at 0.12 W/(m K).", "By the fitted force constants, the lowest optical mode at Γ is 43 cm⁻¹, moving the atoms mostly along a, with 58% of its kinetic energy on Ba (35% on Ba1 and 23% on Ba2) and 27% on Sb; and the lowest mode of the waves that double the cell, at q = (0, 0, 1/2), is 22 cm⁻¹, moving the atoms mostly along a, with 55% of its kinetic energy on Ba (43% on Ba1 and 11% on Ba2), 25% on Sb and 16% on Ga. Under 40 cm⁻¹ the fit can be off by tens of cm⁻¹, and can hide a weak instability. A mode can be low because its atoms are heavy, so these shares needn't show which atom is held most loosely.", "A separate calculation of its harmonic spectrum, by frozen waves, found no imaginary mode at its own wavevectors.", "The remaining notes are on the crystal's structure and ground state.", "In r²SCAN+rVV10, a gap as narrow as this crystal's is often half the real one, or less."]}, "run_times": {"this_property": ["Drawing of randomly displaced supercells: 1 s on 4 vCPUs (Intel Xeon).", "r²SCAN+rVV10 single point, 146 runs: from 12 s (30 atoms, 24 k-points) to 77 s (50 atoms, 40 k-points) on 16 vCPUs, summing to 63 min.", "r²SCAN DFPT permittivity and Born charges with their ground state (10 atoms, 120 k-points, further k-points of its own for the field's response): 89 s on 16 vCPUs (AMD EPYC).", "phono3py and FourPhonon, phonon Boltzmann transport with three-phonon scattering and randomly sampled four-phonon processes, after a fit of force constants to given forces (10 atoms, 945 three-phonon q-points): 5.0 min on 16 vCPUs (Intel Xeon).", "Together these used 18 vCPU-hours."]}}